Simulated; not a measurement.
{"formula": "CrSb", "space_group": "P6_3/mmc", "property": "orbital make-up of the electronic states", "method": {"name": "r²SCAN, with Löwdin's projections of the states", "program": "our DFT code", "known_error": "In our tests on 61 crystals, our DFT code and VASP agreed within 0.05 eV on a centre and 1 point on a share nine times in ten, but another choice of orbitals often changes a share by 10 to 60% of itself, and typically moves a centre by 0.1 eV, or by 0.3 for an early metal's d and 0.7 for a metal's p."}, "notes": ["Our DFT code projects the states on free atoms' orbitals, made orthogonal by Löwdin's method, and our own script averages over energy, so counts and shares are approximate.", "A shell's centre is the mean energy of the middle 80% of its filled states, over all its element's atoms, and its marks are the means around their 10% and 90% points. Its count includes its share of the bonds, so a formally empty shell has one too.", "Energies are from the Fermi level, and states are counted down to −17 eV. A shell may have gaps between its marks, so its centre is a mean and needn't be a level. Weight in a distant band can pull a mark far out, and the centre too.", "Densities of states are of both spins, and are converged to about 5%, except beside narrow peaks and in dips. Those at the Fermi level are averaged over about 0.1 eV, so beside a steep edge they take in its tail.", "The rest of the states lies in shells that aren't named, such as most elements' outer s, or in no orbital, as between the atoms. Most metals' empty p shells aren't projected on, so their neighbours' counts and shares take in part of that weight.", "These states are calculated without spin–orbit coupling, which would split Sb 5p.", "The remaining notes are on the crystal's structure and ground state.", "r²SCAN can give a metal moments that are too large, or that the real one lacks, and can choose the wrong order.", "r²SCAN's large moments on Cr made several metals' volumes over 5% too large in our tests."], "values": {"filled_shells": {"Cr 3d": {"electrons_per_atom": 5.0, "centre_eV": -2.69, "lower_mark_eV": -4.5, "upper_mark_eV": -1.5}, "Sb 5s": {"electrons_per_atom": 1.6, "centre_eV": -10.1, "lower_mark_eV": -11.3, "upper_mark_eV": -6.8}, "Sb 5p": {"electrons_per_atom": 3.7, "centre_eV": -3.47, "lower_mark_eV": -5.7, "upper_mark_eV": -1.5}}, "states_at_the_fermi_level_per_eV_per_atom": 0.4, "mean_states_per_eV_per_atom_in_ranges_from_the_fermi_level": {"−1.5 to 0 eV": 0.27, "−0.3 to 0 eV": 0.15, "0 to 0.3 eV": 0.79, "0 to 1.5 eV": 0.75}, "shares_at_the_fermi_level_percent": {"Cr 3d": 64, "Sb 5p": 24, "Sb 5s": 6, "the rest": 6}, "states_at_the_fermi_level_per_eV_per_atom_of_its_element": {"Cr 3d": 0.52, "Sb 5s": 0.051, "Sb 5p": 0.19}}, "structure": {"cell": {"a": 4.173, "c": 5.531}, "sites": [["Cr", "2a", 0, 0, 0], ["Sb", "2c", "1/3", "2/3", 0.25]], "relaxed_in": "r²SCAN", "starting_structure": "a calculated one from the Open Quantum Materials Database"}, "ground_state": {"method": "r²SCAN", "program": "our DFT code", "energy_above_hull_meV_per_atom": 0, "magnetic_order": "antiferromagnetic"}, "notes_on_the_results": {"notes": ["Within 1.5 eV of the Fermi level the density of states, per eV and atom and averaged over about 0.1 eV, is highest (1.09) at +0.40 eV. Within 1.5 eV of the Fermi level it is lowest (0.11) at −0.20 eV.", "The remaining notes are on the crystal's structure and ground state.", "The crystal's relaxation began in space group Pnma with 8 atoms in the primitive cell, and ended within 0.03 Å of the higher symmetry of space group P6_3/mmc."]}, "run_times": {"this_property": ["Our DFT code, r²SCAN single point with density of states (8 atoms, 315 k-points, 1,728-point k-mesh for the density of states, spin-polarised): 95 s on 16 vCPUs (Intel Xeon)."]}}